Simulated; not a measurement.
{"formula": "C23H16", "space_group": "P-1", "property": "spin–orbit splittings at the band edges", "method": {"name": "r²SCAN with spin–orbit coupling", "program": "dft", "known_error": "In our tests on 11 semiconductors with no atom heavier than tellurium, r²SCAN's split-off energies were typically 5% under the measured ones (in Carrier and Wei, arXiv:cond-mat/0403409), while its gaps are usually too narrow, and its spin splittings have had only one test against measurement (Sakano et al., arXiv:1205.3005)."}, "notes": ["The bands, and so the gap, were made self-consistent with spin–orbit coupling, with no atom moved.", "The crystal has an inversion, which with time reversal keeps every level twofold, so no band's spins are split.", "Coordinates of k are in the reciprocal axes of the conventional cell.", "The remaining notes are on the crystal's structure and ground state.", "In a crystal of molecules, the gap in r²SCAN+rVV10 was typically 35 to 45% narrower than by G₀W₀ in our tests."], "values": {"r²SCAN_gap_without_the_coupling_eV": 2.84, "r²SCAN_gap_with_the_coupling_eV": 2.84, "valence_top_at": "zone-boundary point k = (0.5, 0, −0.5)", "conduction_bottom_at": "Γ", "valence_spin_splitting_meV": 0, "valence_spin_splitting_coefficient_α_eV_Å": 0, "conduction_spin_splitting_meV": 0, "conduction_spin_splitting_coefficient_α_eV_Å": 0}, "structure": {"cell": {"a": 8.411, "b": 9.657, "c": 10.088, "alpha": 107.88, "beta": 100.22, "gamma": 105.09}, "sites": [["C", "2i", 0.023, 0.265, 0.4009], ["C", "2i", 0.07, 0.28, 0.2797], ["C", "2i", 0.1084, 0.3794, 0.5372], ["C", "2i", 0.1178, 0.9006, 0.2509], ["C", "2i", 0.1358, 0.7664, 0.1639], ["C", "2i", 0.2032, 0.4093, 0.2917], ["C", "2i", 0.2021, 0.9648, 0.3985], ["C", "2i", 0.2349, 0.6916, 0.222], ["C", "2i", 0.2394, 0.5094, 0.5505], ["C", "2i", 0.2495, 0.4218, 0.1601], ["C", "2i", 0.2549, 0.5518, 0.1249], ["C", "2i", 0.2784, 0.2938, 0.0619], ["C", "2i", 0.2787, 0.551, 0.9889], ["C", "2i", 0.2897, 0.1639, 0.0956], ["C", "2i", 0.2872, 0.526, 0.4293], ["C", "2i", 0.3015, 0.4281, 0.8928], ["C", "2i", 0.303, 0.2971, 0.9264], ["C", "2i", 0.3011, 0.8919, 0.4575], ["C", "2i", 0.3174, 0.043, -0.0006], ["C", "2i", 0.318, 0.7557, 0.3719], ["C", "2i", 0.3321, 0.1714, 0.8297], ["C", "2i", 0.3381, 0.0459, 0.8647], ["C", "2i", 0.4161, 0.6726, 0.4394], ["H", "2i", 0.0015, 0.191, 0.1734], ["H", "2i", 0.0367, 0.954, 0.2038], ["H", "2i", 0.0807, 0.8357, 0.6109], ["H", "2i", 0.0675, 0.7153, 0.0493], ["H", "2i", 0.0693, 0.3684, 0.6314], ["H", "2i", 0.1895, 0.0705, 0.4668], ["H", "2i", 0.2776, 0.1601, 0.1995], ["H", "2i", 0.2844, 0.6533, 0.9638], ["H", "2i", 0.3045, 0.6014, 0.6561], ["H", "2i", 0.3249, 0.4317, 0.7916], ["H", "2i", 0.3258, 0.9457, 0.0288], ["H", "2i", 0.3514, 0.1774, 0.7278], ["H", "2i", 0.3613, 0.9498, 0.791], ["H", "2i", 0.369, 0.9418, 0.5721], ["H", "2i", 0.4867, 0.7449, 0.5523], ["H", "2i", 0.5092, 0.645, 0.3814]], "relaxed_in": "r²SCAN+rVV10", "starting_structure": "a measured one from the Crystallography Open Database"}, "ground_state": {"method": "r²SCAN+rVV10", "program": "dft", "energy_above_hull_meV_per_atom": 149, "magnetic_order": "none"}, "notes_on_the_results": {"notes": ["Without the coupling, neither edge is a threefold level that lies clear of the other bands, so no split-off energy is given.", "The remaining notes are on the crystal's structure and ground state.", "Its volume ends 6% smaller than in the measured structure from which it began. The calculation leaves out thermal and zero-point expansion."]}, "run_times": {"this_property": ["r²SCAN single point, 2 runs (78 atoms): 13 s (18 k-points) and 31 s (64 k-points) on 16 vCPUs (Intel Xeon).", "r²SCAN single point with band energies, 2 runs (78 atoms, 18 k-points): 41 s (bands at 68 k-points) and 44 s (bands at 44 k-points) on 16 vCPUs (Intel Xeon).", "r²SCAN+SOC single point with band energies (78 atoms, 18 k-points, with a search for the band edges over many further k-points): 35 s on 16 vCPUs (AMD EPYC).", "Together these used 44 vCPU-minutes."]}}